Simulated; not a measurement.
{"material": "amorphous As₁₈Ge₁₆P₇Se₅₉", "nominal_atomic_percent": {"As": 18.0, "Ge": 16.0, "P": 7.0, "Se": 59.0}, "how_its_cells_were_made": "A learned potential (a NEP) cooled 6 melts of about 100 atoms (starting temperature 1200 K) at 0.7 K/ps, under 0.3 GPa, and another, PET-MAD, annealed them. VASP, in r²SCAN+rVV10 without spin, then relaxed each glass's atoms and volume at 0 K. The melts were cooled under a load, which was chosen to bring six trial glasses near their measured densities. So fast a quench leaves more disorder than a real glass has, and the composition may really crystallise or unmix.", "cell": "Number 2 of 6. One cell's values scatter about the glass's.", "atoms_in_the_cell": {"As": 19, "Ge": 16, "P": 7, "Se": 60}, "structure": {"method": "A learned potential's quench, last relaxed in r²SCAN+rVV10 by our DFT code.", "cubic_cell_side_angstrom": 14.427, "positions_angstrom": {"As": [[12.57, 6.32, 0.53], [2.25, 14.21, 6.59], [10.46, 1.01, 14.23], [13.14, 11.34, 3.0], [13.18, 8.83, 2.89], [3.86, 13.4, 13.24], [5.9, 0.31, 6.75], [6.93, 1.37, 13.93], [6.21, 2.66, 5.94], [9.37, 5.97, 6.69], [10.41, 12.98, 10.4], [8.73, 3.89, 7.91], [10.97, 9.25, 8.68], [12.77, 8.81, 0.44], [9.54, 11.13, 7.78], [10.47, 9.45, 1.1], [9.23, 2.54, 1.34], [6.24, 7.16, 12.95], [13.29, 13.61, 11.1]], "Ge": [[2.54, 5.97, 6.98], [13.8, 7.63, 7.67], [13.42, 1.99, 12.91], [11.46, 1.47, 3.38], [1.82, 0.86, 11.01], [12.36, 4.33, 7.82], [5.54, 7.55, 8.25], [5.45, 4.69, 3.12], [6.06, 10.41, 1.64], [2.08, 10.23, 2.18], [3.14, 11.37, 5.39], [2.31, 8.06, 9.94], [0.2, 2.4, 2.1], [10.53, 6.46, 12.52], [5.4, 0.88, 10.42], [2.15, 3.92, 3.98]], "P": [[8.56, 2.76, 5.76], [13.93, 1.54, 5.78], [7.0, 7.23, 0.81], [6.21, 12.45, 4.35], [9.17, 7.65, 8.46], [3.0, 8.57, 13.58], [8.22, 7.31, 10.5]], "Se": [[3.28, 5.63, 2.83], [2.39, 5.74, 9.34], [2.76, 13.42, 4.33], [7.11, 0.91, 8.75], [3.06, 3.76, 6.18], [4.18, 7.55, 6.28], [7.75, 11.39, 3.05], [8.57, 4.43, 4.2], [0.53, 6.61, 5.87], [5.32, 8.19, 2.02], [3.39, 1.58, 9.35], [9.09, 5.26, 11.07], [13.37, 0.4, 2.43], [5.37, 10.56, 5.32], [10.77, 2.88, 8.75], [14.35, 3.15, 7.42], [7.67, 13.36, 5.86], [12.86, 6.07, 12.55], [6.53, 4.96, 0.99], [1.79, 9.62, 4.46], [1.16, 13.01, 10.63], [12.89, 6.14, 9.3], [14.24, 4.26, 3.56], [7.48, 8.84, 7.48], [1.71, 8.16, 1.01], [6.04, 9.54, 12.46], [11.25, 3.54, 2.26], [8.56, 11.46, 9.96], [0.0, 2.37, 10.79], [10.83, 8.51, 3.29], [5.62, 2.34, 3.61], [3.99, 11.6, 1.7], [6.38, 5.57, 9.01], [6.71, 5.82, 4.77], [11.26, 11.71, 1.57], [0.73, 9.29, 8.65], [1.29, 8.49, 12.05], [10.17, 6.01, 0.39], [9.77, 8.58, 11.86], [11.65, 1.47, 5.74], [4.44, 9.1, 9.75], [2.67, 12.06, 7.6], [9.33, 0.61, 2.86], [2.81, 1.12, 13.13], [11.16, 2.61, 12.57], [2.42, 1.89, 2.8], [7.33, 10.6, 14.1], [13.48, 14.11, 13.45], [5.28, 13.13, 11.28], [8.61, 14.25, 13.22], [11.54, 5.4, 5.9], [11.08, 12.96, 8.09], [12.15, 8.98, 6.61], [0.27, 3.36, 14.36], [3.91, 6.54, 13.17], [0.49, 11.77, 1.38], [5.36, 14.28, 0.49], [6.13, 2.51, 11.98], [14.28, 13.99, 6.84], [12.15, 11.5, 11.33]]}}, "density": {"method": "The volume that VASP's r²SCAN+rVV10 gave after the learned potential's quench.", "known_error": "It was about 4% under the measured density in 32 chalcogenide glasses and films.", "g_per_cm3": 4.17}, "thermal_conductivity": {"method": "Calculated by the harmonic theory of Allen and Feldman, in r²SCAN+rVV10 without spin, by our plane-wave PAW DFT code. That relaxed the cell's atoms again at its volume, to 0.003 eV/Å, and found its force constants by perturbation theory, at 300 eV and Γ. They were interpolated to 4×4×4 wavevectors, with the long-ranged forces of the Born charges. A mode's diffusivity sums its couplings to the others by the heat flux, and we gave that sum's delta function a Gaussian's standard deviation of 0.42 meV, which is four spacings of the lower half of the modes. The modes have Bose–Einstein statistics, and the structure is frozen at every temperature. Anharmonicity, the long free paths of sound waves, any electrons' heat and a film's interfaces are left out.", "known_error": "It usually reads low, and it failed its check on changes. For about 35 chalcogenide glasses and films at room temperature, it gave a median of about 0.75 of the measured value, and 0.6 to 1.15 for eight in ten. Most bulk selenides read about 0.7, as did Ge₂Sb₂Te₅, the best-measured film, while one laboratory's films and two Te-rich glasses mostly read high. It followed the changes among bulk Ge–Ga–Se glasses, but among like tellurides it did worse than assuming none. Other temperatures are unchecked, and many such glasses soften or crystallise below 600 K.", "at_300_k_w_per_m_k": 0.147, "along_x_y_and_z_at_300_k_w_per_m_k": [0.191, 0.107, 0.145], "by_temperature_w_per_m_k": {"100 K": 0.132, "150 K": 0.14, "200 K": 0.144, "250 K": 0.146, "300 K": 0.147, "400 K": 0.149, "500 K": 0.149, "600 K": 0.149}}, "dielectric_response": {"method": "Perturbation theory in r²SCAN+rVV10 by our DFT code, on one shifted k-point, with the ions' part from the harmonic modes at Γ. One soft mode can dominate that part in a cell.", "known_error": "These weren't checked against measurements, and defect levels in a quenched cell's gap can inflate them. In 99 chalcogenide cells the electronic constant was a median 6% above that of a method in VASP, and the static one 9%.", "electronic_dielectric_constant": 6.93, "static_dielectric_constant": 9.24, "mean_born_charges_e": {"As": 1.11, "Ge": 2.45, "P": 1.06, "Se": -1.13}}, "run_times": ["r²SCAN+rVV10 relaxation, perturbation theory with a field and Allen–Feldman sums in our DFT code (102 atoms): 1,230 s on 16 vCPUs (AMD EPYC)."]}